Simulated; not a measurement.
{"formula": "MgRh2", "space_group": "Cm", "property": "Bader charges", "method": {"name": "r²SCAN, with Bader's analysis of the density", "program": "our DFT code", "known_error": "In our tests on over 100 crystals, our DFT code's and VASP's mean charges of an element differed by 0.01 e in the median, and by about 0.3 e at most, in perchlorates, where our DFT code's match a calculation with all the electrons."}, "notes": ["Sites are numbered by element in the order of the structure's list, and are given only where an element's atoms differ by 0.05 e or more.", "A Bader charge is not an oxidation state: in a salt it's usually smaller, and in an alloy it also counts how the atoms share the space.", "Our own script averages the atoms' charges, and gives any maximum of the density on a bond between two like atoms of a non-metal or metalloid to those atoms.", "Electrons between the atoms, as in an electride, count as an atom's unless the density has a maximum there."], "caution": "The crystal's structure or ground state is in some doubt; see the notes after the results.", "values": {"mean_charges_e": {"Mg": 1.57, "Rh": -0.78}, "charges_of_unlike_sites_e": {"Rh1": -0.92, "Rh2": -0.53, "Rh3": -0.64, "Rh4": -1.06}, "mean_basin_volumes_Å3": {"Mg": 5.3, "Rh": 19.1}}, "structure": {"cell": {"a": 9.83, "b": 2.79, "c": 6.505, "beta": 103.2}, "sites": [["Mg", "2a", 0, 0, 0], ["Mg", "2a", 0.3156, 0, 0.6391], ["Rh", "2a", 0.044, 0, 0.5988], ["Rh", "2a", 0.375, 0, 0.2647], ["Rh", "2a", 0.6524, 0, 0.317], ["Rh", "2a", 0.718, 0, 0.9316]], "relaxed_in": "r²SCAN", "starting_structure": "a calculated one from the Alexandria database"}, "ground_state": {"method": "r²SCAN", "program": "our DFT code", "energy_above_hull_meV_per_atom": 79, "magnetic_order": "none"}, "notes_on_the_results": {"notes": ["The remaining notes are on the crystal's structure and ground state.", "Another structure of this formula, one built by analogy with a form of MgIr₂, in space group P6_3/mmc, lies 60 meV per atom below the crystal."]}, "run_times": {"this_property": ["Our DFT code, r²SCAN single point with Bader charges (6 atoms, 1,120 k-points): 73 s on 4 vCPUs (Intel Xeon)."]}}